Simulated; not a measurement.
{"formula": "HfNiIrZn", "space_group": "I-4m2", "property": "orbital make-up of the electronic states", "method": {"name": "r²SCAN, with Löwdin's projections of the states", "program": "our DFT code", "known_error": "In our tests on 61 crystals, our DFT code and VASP agreed within 0.05 eV on a centre and 1 point on a share nine times in ten, but another choice of orbitals often changes a share by 10 to 60% of itself, and typically moves a centre by 0.1 eV, or by 0.3 for an early metal's d and 0.7 for a metal's p."}, "notes": ["Our DFT code projects the states on free atoms' orbitals, made orthogonal by Löwdin's method, and our own script averages over energy, so counts and shares are approximate.", "A shell's centre is the mean energy of the middle 80% of its filled states, over all its element's atoms, and its marks are the means around their 10% and 90% points. Its count includes its share of the bonds, so a formally empty shell has one too.", "In our tests against measurement (in arXiv:1505.05245 and arXiv:2007.11150), r²SCAN put the d states of Zn and Cd 1.6 to 3.2 eV too high.", "Energies are from the Fermi level, and states are counted down to −12 eV, or −17 for Hf 5d and Zn 3d. A shell may have gaps between its marks, so its centre is a mean and needn't be a level. Weight in a distant band can pull a mark far out, and the centre too.", "Densities of states are of both spins, and are converged to about 5%, except beside narrow peaks and in dips. Those at the Fermi level are averaged over about 0.1 eV, so beside a steep edge they take in its tail.", "The rest of the states lies in shells that aren't named, such as most elements' outer s, or in no orbital, as between the atoms. Most metals' empty p shells aren't projected on, so their neighbours' counts and shares take in part of that weight.", "These states are calculated without spin–orbit coupling, which would split Hf 5d and Ir 5d."], "values": {"filled_shells": {"Hf 5d": {"electrons_per_atom": 3.3, "centre_eV": -3.18, "lower_mark_eV": -6.2, "upper_mark_eV": -0.8}, "Ni 3d": {"electrons_per_atom": 8.9, "centre_eV": -2.07, "lower_mark_eV": -3.5, "upper_mark_eV": -1.3}, "Ir 5d": {"electrons_per_atom": 8.2, "centre_eV": -3.09, "lower_mark_eV": -5.1, "upper_mark_eV": -1.4}, "Zn 3d": {"electrons_per_atom": 9.9, "centre_eV": -7.43, "lower_mark_eV": -7.6, "upper_mark_eV": -6.9}}, "states_at_the_fermi_level_per_eV_per_atom": 0.29, "mean_states_per_eV_per_atom_in_ranges_from_the_fermi_level": {"−1.5 to 0 eV": 0.65, "−0.3 to 0 eV": 0.3, "0 to 0.3 eV": 0.34, "0 to 1.5 eV": 0.5}, "shares_at_the_fermi_level_percent": {"Hf 5d": 37, "Ni 3d": 20, "Ir 5d": 15, "Zn 3d": 1, "the rest": 28}, "states_at_the_fermi_level_per_eV_per_atom_of_its_element": {"Hf 5d": 0.43, "Ni 3d": 0.23, "Ir 5d": 0.17, "Zn 3d": 0.01}}, "structure": {"cell": {"a": 4.07, "c": 7.056}, "sites": [["Hf", "2a", 0, 0, 0], ["Ni", "2c", 0, 0.5, 0.25], ["Ir", "2d", 0, 0.5, 0.75], ["Zn", "2b", 0, 0, 0.5]], "relaxed_in": "r²SCAN", "starting_structure": "a calculated one from the Alexandria database"}, "ground_state": {"method": "r²SCAN", "program": "our DFT code", "energy_above_hull_meV_per_atom": 48, "magnetic_order": "none"}, "notes_on_the_results": {"notes": ["Within 1.5 eV of the Fermi level the density of states, per eV and atom and averaged over about 0.1 eV, is highest (1.97) at the lower end of that range. Within 1.5 eV of the Fermi level it is lowest (0.14) at the upper end of that range."]}, "run_times": {"this_property": ["Our DFT code, r²SCAN single point with density of states (4 atoms, 10×10×10 k-mesh, 19×19×19 k-mesh for the density of states): 51 s on 4 vCPUs (AMD EPYC)."]}}